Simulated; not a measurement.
{"series": "Ions by the loss of X from Ti(OH2)X4, in the gas", "what_changes": "the ligand X", "about": "These values are gathered from the members' own records, and the series may have further members that aren't given here. A pair of members is compared in the methods that have both. The methods disagree on it if two put it in opposite orders, each by more than any stated margin, and it's otherwise too close to tell if one is within that margin. Signs are counted likewise. A percentage is null where the mean size is within the margin. Agreement between methods doesn't show that they're right.", "quantities": [{"quantity": "the threshold at 0 K of dissociative attachment, with the electron on what is lost, in eV"}, {"quantity": "the threshold at 0 K of dissociative ionisation, in eV", "methods_and_checks": ["A threshold is the least energy that an electron has to bring for the parts at rest, with no barrier or resonance calculated, and a negative one means that the step gives out energy. Single points in PySCF, in a triple-zeta basis with diffuse functions (quadruple zeta for CCSD(T)), on ωB97X-D3(BJ) structures, with a shared spin–orbit shift and, unless the value is vertical, zero-point energy. A member may never have been made. Each ion has the lowest form that any start reached. Other isomers weren't searched for, and may lie lower. The check that follows covers only the members that are marked as within it. On 16 measured thresholds of dissociative ionisation (of halomethanes, three hydrides and three carbonyls), ωB97M-V is off by a mean of 0.25 eV (2.1%), which passes the limit of 3% that was set beforehand, as do its trends."], "members": [{"member": "e⁻ + TiF4(OH2) → TiF3(OH2)⁺ + F + 2 e⁻ (X = F)", "ωB97M-V": 12.93, "PBE0-D3(BJ)": 12.82, "r²SCAN-D4": 12.98, "B2GP-PLYP-D3(BJ)": 12.92, "CCSD(T)": 13.01}, {"member": "e⁻ + TiCl4(OH2) → TiCl3(OH2)⁺ + Cl + 2 e⁻ (X = Cl)", "ωB97M-V": 10.82, "PBE0-D3(BJ)": 10.8, "r²SCAN-D4": 10.87, "B2GP-PLYP-D3(BJ)": 10.78, "CCSD(T)": 10.8}, {"member": "e⁻ + Ti(OMe)4(OH2) → Ti(OMe)3(OH2)⁺ + OCH3 + 2 e⁻ (X = OMe, methoxo)", "ωB97M-V": 9.18, "PBE0-D3(BJ)": 9.01, "r²SCAN-D4": 9.06, "B2GP-PLYP-D3(BJ)": 9.13}], "agreement": {"margin": 0.05, "all methods": {"on_each_member's_sign": {"agree": 3, "disagree": 0}, "on_each_pair's_order": {"agree": 3, "disagree": 0}}, "PBE0-D3(BJ) against ωB97M-V": {"on_each_member's_sign": {"agree": 3, "disagree": 0}, "on_each_pair's_order": {"agree": 3, "disagree": 0}, "mean_difference": -0.1, "mean_absolute_difference_as_percent_of_the_mean_size": 0.9}, "r²SCAN-D4 against ωB97M-V": {"on_each_member's_sign": {"agree": 3, "disagree": 0}, "on_each_pair's_order": {"agree": 3, "disagree": 0}, "mean_difference": -0.00667, "mean_absolute_difference_as_percent_of_the_mean_size": 0.7, "mean_absolute_difference_in_changes_between_members_as_percent_of_their_mean_size": 4.5}, "B2GP-PLYP-D3(BJ) against ωB97M-V": {"on_each_member's_sign": {"agree": 3, "disagree": 0}, "on_each_pair's_order": {"agree": 3, "disagree": 0}, "mean_difference": -0.0333, "mean_absolute_difference_as_percent_of_the_mean_size": 0.3, "mean_absolute_difference_in_changes_between_members_as_percent_of_their_mean_size": 1.1}, "CCSD(T) against ωB97M-V": {"on_each_member's_sign": {"agree": 2, "disagree": 0}, "on_each_pair's_order": {"agree": 1, "disagree": 0}, "mean_difference": 0.03, "mean_absolute_difference_as_percent_of_the_mean_size": 0.4, "mean_absolute_difference_in_changes_between_members_as_percent_of_their_mean_size": 4.7}}}, {"quantity": "the threshold at 0 K of dissociative attachment, with the electron on what remains, in eV"}]}